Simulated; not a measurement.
{"formula": "ScNiRhAu", "space_group": "Pmmm", "property": "Mössbauer parameters", "of": {"nucleus": "197Au"}, "method": {"name": "r²SCAN", "program": "our DFT code", "known_error": "Those of linear gold(I) were 11 to 38% too small, and those of square-planar gold(III) up to 1.9 mm/s off, most of all where the measured one is near zero. These runs use our DFT code's usual PAW data, as the ground state did."}, "notes": ["The hyperfine field rests on the calculated magnetic order, leaves out its orbital and dipolar parts, which can be as large, and isn't given as a value. It has hardly been tested at this nucleus, and may be several times off.", "Spin–orbit coupling is left out, which can move the gradients at and beside Au. In our tests it moved some heavy elements' by next to nothing, and Bi's in Bi₂Se₃ by over half.", "The gradients are those of the magnetic state, whose order, uneven filling of the orbitals or slight distortion can give a site a gradient or an asymmetry that the structure's symmetry forbids.", "The line was fitted to shifts from −1.47 to +2.45 mm/s, so one outside that range may be further off.", "The remaining notes are on the crystal's structure and ground state.", "r²SCAN can give a metal moments that are too large, or that the real one lacks, and can choose the wrong order."], "structure": {"cell": {"a": 3.779, "b": 3.829, "c": 4.12}, "sites": [["Sc", "1a", 0, 0, 0], ["Ni", "1d", 0.5, 0, 0.5], ["Rh", "1f", 0.5, 0.5, 0], ["Au", "1g", 0, 0.5, 0.5]], "relaxed_in": "r²SCAN", "starting_structure": "a calculated one from the Alexandria database"}, "values": {"sites": {"Au": {"isomer_shift_mm_per_s": null, "quadrupole_splitting_mm_per_s": 1.4, "Vzz_1e21_V_per_m2": 12.3, "asymmetry": 0.68, "Vzz_axis": "along b", "contact_hyperfine_field_T": null}}}, "ground_state": {"method": "r²SCAN", "program": "our DFT code", "energy_above_hull_meV_per_atom": 23, "magnetic_order": "ferromagnetic"}, "repeats": [{"of": "a Mössbauer calculation", "report": ["Where the record gives no value, any figure that this repeat has for it isn't a value either.", "Mössbauer parameters of ¹⁹⁷Au, by VASP in r²SCAN, for the crystal at rest. Every atom is held where it was in our DFT code's calculation of the quadrupole splitting.", "Au: quadrupole splitting +1.37 mm/s, from Vzz = +12.2 along b and η = 0.63.", "The isomer shift isn't repeated, since VASP gives no density at a nucleus.", "Vzz is in 10²¹ V/m², and the splitting is for Q = +547 mb.", "Spin–orbit coupling is left out, which can move the gradients at and beside Au.", "The number of sites follows from the structure, which the repeat holds, so it isn't checked.", "In our repeats of about 150 crystals, VASP's gradients of over 10²¹ V/m² at Os to Hg differed in size from those of our DFT code by a median 19%, and were the larger four times in five."]}], "notes_on_the_results": {"notes": ["The parameters are for atoms at rest. Velocities are for the γ ray of 77.3 keV. The splitting has the sign of eQVzz, for the ground level's tabulated quadrupole moment Q of +547 mb (Stone, IAEA, INDC(NDS)-0833, 2021).", "At Au the isomer shift comes out as +4.14 mm/s.", "At Au the calculation gives a contact hyperfine field of −31.4 T, counted as positive along the crystal's net spin moment.", "By Löwdin's projections in our DFT code, Au's d orbitals hold 9.57 electrons, and dxy + dx²−y² − (dxz + dyz)/2 − dz² is 0.00, with z along the axis of Vzz. These counts move charge from anions to cations, so they compare only between sites with like neighbours, and to about 0.03 electron. A positive imbalance makes Vzz more positive, but uneven p orbitals, which aren't counted, often outweigh it.", "The isomer shift is against a source in Pt, from the density at the nucleus by a straight line that is fitted to the measured shifts of 12 sites. It misses those by nearly a fifth of their range, so the shift isn't given as a value."]}, "run_times": {"this_property": ["Our DFT code, r²SCAN single point with electric field gradients (4 atoms, 16,758 k-points, spin-polarised): 3.1 min on 16 vCPUs (Intel Xeon).", "Our DFT code, r²SCAN single point with electric field gradients on a coarser k-mesh as a check (4 atoms, 6,300 k-points, spin-polarised): 44 s on 16 vCPUs (Intel Xeon).", "Our DFT code, r²SCAN single point (4 atoms, 4,050 k-points, spin-polarised): 45 s on 16 vCPUs (AMD EPYC).", "Together these used 74 vCPU-minutes."]}}